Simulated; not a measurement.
{"formula": "VWMo", "space_group": "Amm2", "property": "electric field gradients and quadrupole couplings", "method": {"name": "r²SCAN", "program": "dft", "known_error": "In our tests on 74 crystals, 83 quadrupole couplings of various elements lay typically 10% from the measured ones, and within 25% four times in five, though small ones can be far off."}, "notes": ["The gradients are for atoms at rest. Vzz is the tensor's principal value of largest size. A coupling is the size of eQVzz/h, for the isotope's tabulated quadrupole moment Q (Stone, IAEA, INDC(NDS)-0833, 2021). A site's number counts its element's sites in the structure's order.", "Spin–orbit coupling is left out, which can move the gradients at and beside W. In our tests it moved some heavy elements' by next to nothing, and Bi's in Bi₂Se₃ by over half.", "We haven't compared a gradient at W1 and W2 with measurement, so the known error doesn't cover it."], "caution": "Some of these results are doubtful; see the notes after them.", "values": {"sites": {"V1": {"Vzz_1e21_V_per_m2": 0.89, "asymmetry": 0.93, "Vzz_axis": "along a", "isotope": "51V", "quadrupole_coupling_size_MHz": 1.11, "highest_NQR_line_MHz": 0.216}, "V2": {"Vzz_1e21_V_per_m2": 0.38, "asymmetry": 0.85, "Vzz_axis": "along b", "isotope": "51V", "quadrupole_coupling_size_MHz": 0.472, "highest_NQR_line_MHz": 0.093}, "W1": {"Vzz_1e21_V_per_m2": 2.73, "asymmetry": 0.13}, "W2": {"Vzz_1e21_V_per_m2": 1.56, "asymmetry": 0.04}, "Mo1": {"Vzz_1e21_V_per_m2": -2.3, "asymmetry": 0.47, "isotope": "95Mo", "quadrupole_coupling_size_MHz": 1.22, "highest_NQR_line_MHz": 0.352}, "Mo2": {"Vzz_1e21_V_per_m2": -1.2, "asymmetry": 0.28, "isotope": "95Mo", "quadrupole_coupling_size_MHz": 0.638, "highest_NQR_line_MHz": 0.189}}}, "structure": {"cell": {"a": 4.398, "b": 4.375, "c": 9.291}, "sites": [["V", "2a", 0, 0, 0], ["V", "2b", 0.5, 0, 0.1647], ["W", "2a", 0, 0, 0.3316], ["W", "2a", 0, 0, 0.6654], ["Mo", "2b", 0.5, 0, 0.499], ["Mo", "2b", 0.5, 0, 0.8341]], "relaxed_in": "r²SCAN", "starting_structure": "a calculated one from the Alexandria database"}, "ground_state": {"method": "r²SCAN", "program": "dft", "energy_above_hull_meV_per_atom": 10, "magnetic_order": "none"}, "notes_on_the_results": {"notes": ["At V1, a coarser mesh of k-points changes the gradient by 5%.", "At V2, a coarser mesh of k-points changes the gradient by 11%.", "By Löwdin's projections, V1's d orbitals hold 3.92 electrons, and dxy + dx²−y² − (dxz + dyz)/2 − dz² is +0.01, with z along the axis of Vzz; V2's d orbitals hold 3.90 electrons, and dxy + dx²−y² − (dxz + dyz)/2 − dz² is +0.04, with z along the axis of Vzz. These counts move charge from anions to cations, so they compare only between sites with like neighbours, and to about 0.03 electron. A positive imbalance makes Vzz more positive, but uneven p orbitals, which aren't counted, often outweigh it.", "At W1, W2, Mo1 and Mo2, a coarser mesh of k-points may change the gradient by up to a quarter, or by 0.04 × 10²¹ V/m² where it is small.", "Where the asymmetry is near 1, Vzz's sign and axis say little.", "The remaining notes are on the crystal's structure and ground state.", "Another structure of this formula, one from OQMD in space group I4mm, lies 10 meV per atom below the crystal."]}, "run_times": {"this_property": ["r²SCAN single point with electric field gradients (6 atoms, 4,500 k-points): 44 s on 16 vCPUs (Intel Xeon).", "r²SCAN single point with electric field gradients (6 atoms, 2,160 k-points): 73 s on 4 vCPUs (Intel Xeon).", "r²SCAN single point (6 atoms, 972 k-points): 55 s on 4 vCPUs (Intel Xeon).", "Together these used 20 vCPU-minutes."]}}